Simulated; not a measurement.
{"formula": "WS2", "space_group": "R3m", "property": "thermal expansion", "method": {"name": "the quasi-harmonic approximation to first order (Grüneisen's relation), by finite displacements in r²SCAN+rVV10", "program": "The DFT code for the forces and stresses, with our own scripts for the phonons and their sums", "known_error": "In our test of r²SCAN+rVV10 on four simple layered crystals, none of them a halide, a metal or a magnet, the mean coefficient was up to 15% from the measured one, and an axis's up to a third."}, "notes": ["The phonons are frozen waves at the 10 distinct wavevectors of a superlattice 15.5 Å across, in supercells of up to 30 atoms, with the crystal pulled and pushed by up to 0.8%. The modes that bend and part the layers lie in a small part of the zone, so our own scripts interpolate the force constants to a dense mesh, leaving out the long-range field of any polar mode.", "The modes and the stiffness are kept as at 0 K, so above 300 K a real crystal's coefficient usually rises further than these do.", "The full quasi-harmonic approximation, which lets the crystal soften as it swells and here, as a simplification, takes each frequency as a straight line in the strain, tends to overshoot in insulators.", "The listed modes are at the volume of 0 K, and their Grüneisen parameters are for pressure from all sides. A single mode's is less sure than a group's, above all at a low frequency.", "Left out are defects, melting and other changes of phase, and any anharmonicity beyond the modes' shift with strain.", "A mean coefficient is over the directions, and at one temperature unless a range is named. The bulk moduli are Reuss's bound. Those at 0 and 300 K are the static lattice's at those temperatures' volumes, so they have only the softening that comes from swelling. The modes are grouped by frequency, and their Grüneisen parameters are weighted by heat capacity. Those, the thermal pressures and any compliances are at the volume of 0 K with zero-point motion, and the mean coefficient is the thermal pressure over three times the modulus there.", "Wavevectors q are in the reciprocal axes of the conventional cell.", "The values leave out spin–orbit coupling.", "The remaining notes are on the crystal's structure and ground state.", "The gap in r²SCAN+rVV10 is typically 20 to 30% too narrow, by our tests.", "With spin–orbit coupling a gap in r²SCAN+rVV10 is usually too narrow, so it needn't be nearer the real one than the gap without."], "values": {"mean_linear_expansion_at_300_K_1e-6_per_K": 6.9, "expansion_by_axis_at_300_K_1e-6_per_K": {"a": 5.5, "b": 5.5, "c": 9.9}, "thermal_pressure_by_axis_at_300_K_MPa_per_K": {"a": 1.8, "b": 1.8, "c": 0.55}, "compliances_at_0_K_per_TPa": {"S11 + S12": 3.26, "S13": -0.92, "S33": 23.9}, "mean_linear_expansion_by_temperature_1e-6_per_K": {"100 K": 4.0, "200 K": 6.1, "300 K": 6.9, "400 K": 7.3, "500 K": 7.5, "700 K": 7.7, "1000 K": 7.8, "1300 K": 7.8}, "mean_linear_expansion_from_300_to_1000_K_1e-6_per_K": 7.6, "fully_quasi_harmonic_expansion_at_300_K_1e-6_per_K": 7.3, "mean_gruneisen_parameter_at_300_K": 0.41, "mean_frequency_by_third_of_the_modes_cm-1": {"lowest": 128, "middle": 338, "highest": 386}, "gruneisen_parameter_by_third_of_the_modes": {"lowest": 0.6, "middle": 0.3, "highest": 0.3}, "part_of_mean_expansion_by_third_of_the_modes_1e-6_per_K": {"lowest": 4.0, "middle": 1.5, "highest": 1.5}, "thermal_pressure_at_300_K_MPa_per_K": 0.78, "zero_point_swelling_percent_of_volume": 0.37, "volume_at_300_K_Å3_per_atom": 18.26, "density_at_300_K_g_per_cm3": 7.52, "static_bulk_modulus_GPa": 39, "bulk_modulus_at_0_K_GPa": 37, "bulk_modulus_at_300_K_GPa": 36, "heat_capacity_at_constant_pressure_at_300_K_J_per_K_mol_atoms": 21.1, "specific_heat_at_300_K_J_per_g_K": 0.255, "calculated_wavevectors": [{"at": "Γ", "modes_as_cm-1_and_gruneisen_parameter": [[298, 0.31], [298, 0.31], [355, 0.18], [355, 0.18], [426, 0.36], [437, 0.15]]}, {"at": "q = (0, 0, 3/2)", "modes_as_cm-1_and_gruneisen_parameter": [[24, 7.2], [24, 7.2], [41, 8.2], [295, 0.16], [295, 0.16], [357, 0.25], [357, 0.25], [421, 0.13], [442, 0.33]]}, {"at": "q = (0, 1/5, 1)", "modes_as_cm-1_and_gruneisen_parameter": [[63, 2.1], [85, 0.8], [123, 0.3], [306, 0.16], [329, 0.29], [352, 0.26], [357, 0.26], [410, 0.23], [417, 0.29]]}, {"at": "q = (1/5, 0, 1/2)", "modes_as_cm-1_and_gruneisen_parameter": [[59, 1.3], [81, 0.2], [125, 0.4], [309, 0.3], [327, 0.24], [351, 0.2], [357, 0.25], [408, 0.19], [420, 0.35]]}, {"at": "q = (0, 2/5, 1/2)", "modes_as_cm-1_and_gruneisen_parameter": [[128, 0.3], [137, 0.6], [174, 0.26], [322, 0.22], [345, 0.29], [353, 0.27], [370, 0.24], [373, 0.38], [411, 0.31]]}, {"at": "q = (2/5, 0, 1)", "modes_as_cm-1_and_gruneisen_parameter": [[127, 0.2], [131, 0.1], [173, 0.21], [323, 0.27], [344, 0.26], [356, 0.38], [370, 0.28], [373, 0.35], [410, 0.28]]}, {"at": "q = (1/5, 1/5, 0)", "modes_as_cm-1_and_gruneisen_parameter": [[118, 0.7], [136, 0.3], [160, 0.3], [327, 0.31], [350, 0.22], [351, 0.19], [360, 0.24], [371, 0.33], [412, 0.37]]}, {"at": "q = (1/5, 1/5, 3/2)", "modes_as_cm-1_and_gruneisen_parameter": [[115, 0.4], [137, 0.3], [159, 0.2], [325, 0.21], [352, 0.3], [356, 0.35], [362, 0.33], [373, 0.4], [407, 0.19]]}, {"at": "q = (2/5, 1/5, 1/2)", "modes_as_cm-1_and_gruneisen_parameter": [[148, 0.3], [149, 0.3], [177, 0.18], [338, 0.3], [345, 0.37], [350, 0.24], [369, 0.26], [370, 0.34], [402, 0.34]]}, {"at": "q = (1/5, 2/5, 1)", "modes_as_cm-1_and_gruneisen_parameter": [[147, 0.2], [150, 0.3], [177, 0.27], [341, 0.25], [342, 0.42], [352, 0.32], [368, 0.26], [371, 0.34], [400, 0.27]]}]}, "measured": ["Measured on WS2 (P63/mmc): bulk modulus 61 GPa.", "Measured: density 7.73 g/cm³ (3R).", "Measured on WS2 (C7, P63/mmc): heat capacity 63.5 J/(mol K) (298.15 K).", "Measured: volume 17.74 Å³/atom (diffraction)."], "structure": {"cell": {"a": 3.172, "c": 18.714}, "sites": [["W", "3a", 0, 0, 0], ["S", "3a", 0, 0, 0.2499], ["S", "3a", 0, 0, 0.4168]], "relaxed_in": "r²SCAN+rVV10", "starting_structure": "a measured one from the Crystallography Open Database"}, "ground_state": {"method": "r²SCAN+rVV10", "program": "dft", "energy_above_hull_meV_per_atom": 0, "magnetic_order": "none"}, "notes_on_the_results": {"notes": ["As a check, a set that samples the zone more coarsely (the 8 distinct wavevectors of a superlattice 12.7 Å across, in supercells of up to 12 atoms) gives a mean coefficient of 6.9 × 10⁻⁶/K and a mean Grüneisen parameter of 0.40. Along an axis the two sets' coefficients differ by up to 0.3 × 10⁻⁶/K.", "In the coarser set of wavevectors, the Grüneisen parameters of the groups of modes differ by up to 0.01, and their mean frequencies by up to 1%.", "No mode at these wavevectors has a negative Grüneisen parameter.", "In DFT the crystal has no imaginary mode at the wavevectors that were calculated for these numbers, at the volume that it has at rest. It is stable throughout the zone in the learned potentials PET-OMAD and PET-MAD, on structures that the potentials relaxed and DFT didn't.", "A separate calculation of its harmonic spectrum, by frozen waves, found no imaginary mode at its own wavevectors."]}, "run_times": {"this_property": ["The learned potential PET-OMAD, relaxation, and quasi-harmonic phonons in supercells (3-atom unit cell): 22 s on 4 vCPUs (Intel Xeon).", "The learned potential PET-MAD, relaxation, and quasi-harmonic phonons in supercells (3-atom unit cell): 25 s on 4 vCPUs (Intel Xeon).", "The learned potential PET-OMat, relaxation (3 atoms): 11 s on 4 vCPUs (Intel Xeon).", "r²SCAN+rVV10 single point, 98 runs: from 4 s (3 atoms, 400 k-points) to 21 s (6 atoms, 240 k-points) on 4 vCPUs (AMD EPYC), summing to 22 min.", "r²SCAN+rVV10 single point, 264 runs: from 8 s (12 atoms, 120 k-points) to 49 s (30 atoms, 48 k-points) on 16 vCPUs (AMD EPYC), summing to 80 min.", "Together these used 23 vCPU-hours."]}}